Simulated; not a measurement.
{"formula": "YCuTeS", "space_group": "P2_1/c", "property": "point defect", "of": {"defect": "Y on Cu's site"}, "method": {"name": "r²SCAN supercell at one k-point, searched from several starting structures in PBEsol, corrected for its size, and set against HSE06's band edges", "program": "VASP 6.6.1, with our DFT code for the band edges and the permittivity, and pydefect 0.10.1 for the correction"}, "notes": ["Charges from +2 to 0 were calculated, in a supercell of 48 atoms whose images lie 9.7 Å apart. There, at one mean-value k-point, away from Γ, VASP relaxed ten defect structures with PBEsol, and then, with r²SCAN, the best at each charge that the defect held. A relaxation stops, often at its first step in the second functional, once it is predicted to gain under 4 meV more in the first or 8 meV in the second, and that gain is counted. One that runs out of steps may have up to 50 meV left. The size correction (after Kumagai and Oba) uses a static permittivity of 20 to 37 by axis.", "Only the nearest neighbours are listed, so longer bonds may be left out.", "The remaining notes are on the crystal's structure and ground state.", "r²SCAN puts Cu's and Ag's filled d levels too high, so such a compound's gap is typically 0.6 to 1.1 eV too narrow, and can close.", "With spin–orbit coupling a gap in r²SCAN is usually too narrow, so it needn't be nearer the real one than the gap without."], "caution": "Some of these results are doubtful; see the notes after them.", "values": {"host_band_gap_eV": 1.13, "stable_charges": [2, 1, 0], "further_charges_may_be_stable": true, "transition_levels": [{"charges": "+2/+1", "above_valence_band_eV": 1.1, "below_conduction_band_eV": 0.04, "kind": "shallow donor"}, {"charges": "+1/0", "above_valence_band_eV": 1.12, "below_conduction_band_eV": 0.01, "kind": "shallow donor"}], "formation_energy_with_fermi_level_at_valence_band_top_eV": {"+2": 1.33, "+1": 2.43, "0": 3.55}, "formation_energy_with_fermi_level_in_mid_gap_eV": 2.47, "growth_for_these_energies": {"favours_the_defect": "most", "chemical_potentials_from_elements_at_0_K_eV": {"Y": -3.91, "Cu": 0.0}, "in_equilibrium_with": ["the phases into which the crystal would decompose, in its place", "elemental Cu", "solid Cu₇Te₄ from OQMD", "solid Y₂Te₃ from the Materials Project"]}}, "structure": {"cell": {"a": 6.309, "b": 7.42, "c": 7.441, "beta": 92.73}, "sites": [["Y", "4e", 0.1377, 0.0227, 0.2699], ["Cu", "4e", 0.4229, 0.6543, 0.4637], ["Te", "4e", 0.3791, 0.1115, 0.7242], ["S", "4e", 0.0774, 0.7322, 0.4993]], "relaxed_in": "r²SCAN", "starting_structure": "a guess, made by putting other elements into another crystal's structure, and relaxing or resizing it with learned potentials"}, "ground_state": {"method": "r²SCAN", "program": "our DFT code", "energy_above_hull_meV_per_atom": 35, "magnetic_order": "none"}, "notes_on_the_results": {"notes": ["Aligned by the mean electrostatic potential, HSE06's valence-band top lies 0.40 eV below r²SCAN's, and its conduction-band bottom 0.03 eV above r²SCAN's, whose gap is 0.71 eV with the supercell's settings. These values leave out spin–orbit coupling, which narrows the ground state's gap by 0.10 eV. Unless it is said below, a deep level stays put while those edges move, so its depth changes by that edge's shift.", "The level (+2/+1) is shallow: no deeper state of its electron was found by a search that began in PBEsol, and a hydrogen-like model with a calculated band mass of 0.45 free-electron masses binds it by roughly 0.037 eV. The level (+1/0) is shallow: no deeper state of its electron was found by a search that began in PBEsol, and a hydrogen-like model with a calculated band mass of 0.45 free-electron masses binds it by under 0.01 eV.", "At a charge of +2, it has 1 S at 2.54 Å, 4 Te at 2.79 to 3.14 Å and 1 Cu at 2.98 Å, where Cu had 1 S at 2.28 Å, 1 Cu at 2.54 Å and 3 Te at 2.59 to 2.66 Å, and lies 0.7 Å off the site.", "These energies put the crystal 35 meV per atom above its competing phases of other formulas, so it is taken as level with them, which narrows the chemical potentials' range or fixes them.", "No run was made at a negative charge, since the search stops where PBEsol shows no level of the defect's own for more electrons, so such a state isn't ruled out."], "on_the_method": {"known_error": "This sort of defect wasn't checked systematically, but donors' levels deeper than 0.1 eV were 0.4 eV from measured ones on average, and anion vacancies' 0.6 eV; formation energies were 0.5 eV off for Schottky and Frenkel pairs, nearly all in halides, and a like calculation of neutral oxygen vacancies was 0.8 eV off."}}, "run_times": {"this_property": ["Our DFT code, r²SCAN single point (16 atoms, 36 k-points): 15 s on 4 vCPUs (Intel Xeon).", "Our DFT code, HSE06 single point with band energies (16 atoms, 54 k-points, bands at 1 k-point): 4.4 min on 16 vCPUs (AMD EPYC).", "Our DFT code, HSE06 single point (16 atoms, 54 k-points): 3.6 min on 16 vCPUs (AMD EPYC).", "Our DFT code, r²SCAN single point with band energies (16 atoms, 54 k-points, bands at 4 k-points): 19 s on 4 vCPUs (Intel Xeon).", "Our DFT code, r²SCAN DFPT Γ-point phonons, permittivity and Born charges with their ground state (16 atoms, 108 k-points, 441-point k-mesh for the density and further k-points of its own for the field's response): 6.4 min on 16 vCPUs (AMD EPYC).", "pydefect, finite-size charge corrections, 6 runs: 2 to 3 s each on 4 vCPUs, summing to 14 s.", "Its runs, timed or not, include those on the perfect crystal, and any on an element, but not those behind its hull of competing phases."]}}